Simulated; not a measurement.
{"formula": "RbLiMn2Br6", "space_group": "C2/c", "property": "Bader charges", "method": {"name": "r²SCAN+U+rVV10 (U = 1.7 eV on Mn), with Bader's analysis of the density", "program": "our DFT code", "known_error": "In our tests on over 100 crystals, our DFT code's and VASP's mean charges of an element differed by 0.01 e in the median, and by about 0.3 e at most, in perchlorates, where our DFT code's match a calculation with all the electrons."}, "notes": ["Sites are numbered by element in the order of the structure's list, and are given only where an element's atoms differ by 0.05 e or more.", "A Bader charge is not an oxidation state: in a salt it's usually smaller, and in an alloy it also counts how the atoms share the space.", "Our own script averages the atoms' charges, and gives any maximum of the density on a bond between two like atoms of a non-metal or metalloid to those atoms.", "The remaining notes are on the crystal's structure and ground state.", "In our tests on five chlorides and bromides, the gap in r²SCAN with a U was up to 1.5 eV too narrow.", "r²SCAN+U+rVV10 can choose the wrong magnetic order, or give one to a crystal that really has none."], "caution": "The crystal's structure or ground state is in some doubt; see the notes after the results.", "values": {"mean_charges_e": {"Rb": 0.85, "Li": 0.9, "Mn": 1.33, "Br": -0.73}, "charges_of_unlike_sites_e": {"Br1": -0.75, "Br2": -0.76, "Br3": -0.69}, "mean_basin_volumes_Å3": {"Rb": 27.3, "Li": 3.9, "Mn": 15.5, "Br": 42.9}}, "structure": {"cell": {"a": 14.198, "b": 12.546, "c": 7.924, "beta": 112.14}, "sites": [["Rb", "4e", 0, 0.1657, 0.25], ["Li", "4e", 0, 0.8219, 0.25], ["Mn", "8f", 0.1886, 0.4362, 0.1972], ["Br", "8f", 0.1253, 0.2723, 0.0144], ["Br", "8f", 0.1212, 0.0557, 0.6665], ["Br", "8f", 0.1315, 0.41, 0.4683]], "relaxed_in": "r²SCAN+U+rVV10 (U = 1.7 eV on Mn)", "starting_structure": "a calculated one from the Alexandria database"}, "ground_state": {"method": "r²SCAN+U+rVV10", "program": "our DFT code", "energy_above_hull_meV_per_atom": 97, "magnetic_order": "antiferromagnetic"}, "notes_on_the_results": {"notes": ["The basins leave out 2% of the cell, where the density is under 0.001 electrons per bohr³.", "The remaining notes are on the crystal's structure and ground state.", "The crystal's relaxation moved far from the starting structure."]}, "run_times": {"this_property": ["Our DFT code, r²SCAN+U+rVV10 single point with Bader charges (20 atoms, 60 k-points, spin-polarised): 67 s on 16 vCPUs (Intel Xeon)."]}}